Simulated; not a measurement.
{"series": "Knocking Hf, kicked with any ligands of its own, off aminated monoclinic HfO₂(001), with 3.8 bridging NH₂ and 3.8 bridging OH per nm², along the normal, after a modification (added HF)", "what_changes": "the coverage, and with it the site", "about": "These values are gathered from the members' own records, and the series may have further members that aren't given here. A pair of members is compared in the methods that have both. The methods disagree on it if two put it in opposite orders, each by more than any stated margin, and it's otherwise too close to tell if one is within that margin. Signs are counted likewise. A percentage is null where the mean size is within the margin. Agreement between methods doesn't show that they're right.", "quantities": [{"quantity": "the least kick that takes it off, in eV", "methods_and_checks": ["Molecular dynamics in r²SCAN in VASP, on few k-points, with each threshold found to within 3%. Where surfaces are compared, each has one site, chosen for its few bonds to the host, and beside a foreign atom if any is. It needn't be the easiest site. A group's atoms all get the same velocity, and the threshold for a recoil of just one of them could be quite different. A sample was searched again in other functionals. Three thresholds in r²SCAN were checked against electron-beam damage. A threshold's largest part is the energy to free an atom, which was checked by 24 elements' cohesive energies, without zero-point or spin–orbit terms. In r²SCAN those are a mean of 0.36 eV (6%) off, and the differences between elements 0.51 eV (25%), of which 94% have the right sign. The three thresholds meet the marks that were set beforehand, and those differences miss theirs, of 20%. Neither check has a surface of this sort, so it's unchecked."], "members": [{"member": "none: Hf from atom 100, with 6 bonds to N and O", "note": "HfO(NH₂)(OH) leaves. Its own record lists doubts.", "r²SCAN": 12.0}, {"member": "1 in the cell, or 0.9 per nm²: Hf(NH₃) from atom 70, with 6 bonds to F and O", "note": "HfFO(OH) leaves. Its own record lists doubts.", "r²SCAN": 18.9}, {"member": "6 in the cell, or 5.7 per nm²: HfF from atom 70, with 6 bonds to F and O", "note": "HfF₃O leaves. It probably has to squeeze past another atom. Its own record lists doubts.", "r²SCAN": 16.1}, {"member": "8 in the cell, or 7.6 per nm²: HfF from atom 71, with 6 bonds to F and O", "note": "HfF₂(OH)₂ leaves. It probably has to squeeze past another atom. Its own record lists doubts.", "r²SCAN": 15.4}]}, {"quantity": "the frozen removal energy, in eV", "methods_and_checks": ["In VASP, on few k-points. The energy to take the kicked atoms far away with every atom frozen, theirs and the slab's, as single points on the r²SCAN structure. The slab and the free atoms are each neutral, and each the lowest that a few starting spins led to. The other methods start from r²SCAN's electronic states, and only rVV10 has long-range dispersion. Nothing relaxes, so it's more than a desorption energy. It can't be measured."], "members": [{"member": "none: Hf from atom 100, with 6 bonds to N and O", "note": "Its own record lists doubts.", "r²SCAN": 23.49, "r²SCAN+rVV10": 23.82, "PBEsol": 23.75, "RPBE": 21.19, "HSE06": 23.66}, {"member": "1 in the cell, or 0.9 per nm²: Hf(NH₃) from atom 70, with 6 bonds to F and O", "note": "Its own record lists doubts.", "r²SCAN": 24.87, "r²SCAN+rVV10": 25.34, "PBEsol": 24.67, "RPBE": 22.14, "HSE06": 24.79}, {"member": "6 in the cell, or 5.7 per nm²: HfF from atom 70, with 6 bonds to F and O", "note": "Its own record lists doubts.", "r²SCAN": 20.82, "r²SCAN+rVV10": 21.25, "PBEsol": 20.84, "RPBE": 18.19, "HSE06": 20.59}, {"member": "8 in the cell, or 7.6 per nm²: HfF from atom 71, with 6 bonds to F and O", "note": "Its own record lists doubts.", "r²SCAN": 20.73, "r²SCAN+rVV10": 21.15, "PBEsol": 20.34, "RPBE": 17.96, "HSE06": 20.77}], "agreement": {"margin": 0.1, "all methods": {"on_each_member's_sign": {"agree": 4, "disagree": 0}, "on_each_pair's_order": {"agree": 5, "disagree": 1}}, "r²SCAN+rVV10 against r²SCAN": {"on_each_member's_sign": {"agree": 4, "disagree": 0}, "on_each_pair's_order": {"agree": 5, "disagree": 0, "too_close_to_tell": 1}, "mean_difference": 0.412, "mean_absolute_difference_as_percent_of_the_mean_size": 1.8, "mean_absolute_difference_in_changes_between_members_as_percent_of_their_mean_size": 2.8}, "PBEsol against r²SCAN": {"on_each_member's_sign": {"agree": 4, "disagree": 0}, "on_each_pair's_order": {"agree": 5, "disagree": 0, "too_close_to_tell": 1}, "mean_difference": -0.0775, "mean_absolute_difference_as_percent_of_the_mean_size": 1.0, "mean_absolute_difference_in_changes_between_members_as_percent_of_their_mean_size": 14.4}, "RPBE against r²SCAN": {"on_each_member's_sign": {"agree": 4, "disagree": 0}, "on_each_pair's_order": {"agree": 5, "disagree": 0, "too_close_to_tell": 1}, "mean_difference": -2.61, "mean_absolute_difference_as_percent_of_the_mean_size": 11.6, "mean_absolute_difference_in_changes_between_members_as_percent_of_their_mean_size": 10.0}, "HSE06 against r²SCAN": {"on_each_member's_sign": {"agree": 4, "disagree": 0}, "on_each_pair's_order": {"agree": 5, "disagree": 0, "too_close_to_tell": 1}, "mean_difference": -0.025, "mean_absolute_difference_as_percent_of_the_mean_size": 0.6, "mean_absolute_difference_in_changes_between_members_as_percent_of_their_mean_size": 8.7}}}]}